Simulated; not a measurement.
{"formula": "Yb2IrGe2", "space_group": "C2/m", "property": "electric field gradients and quadrupole couplings", "method": {"name": "r²SCAN", "program": "dft", "known_error": "These runs use the DFT code's usual PAW data, as the ground state did."}, "notes": ["The gradients are for atoms at rest. Vzz is the tensor's principal value of largest size. A coupling is the size of eQVzz/h, for the isotope's tabulated quadrupole moment Q (Stone, IAEA, INDC(NDS)-0833, 2021). A site's number counts its element's sites in the structure's order.", "Spin–orbit coupling is left out, which can move the gradients at and beside Yb and Ir. In our tests it moved some heavy elements' by next to nothing, and Bi's in Bi₂Se₃ by over half.", "The gradients are those of the magnetic state, whose order, uneven filling of the orbitals or slight distortion can give a site a gradient or an asymmetry that the structure's symmetry forbids. Where it makes a site's atoms differ, the largest is given. An NQR line leaves out the hyperfine field of that order, which would split it.", "The remaining notes are on the crystal's structure and ground state.", "r²SCAN binds trivalent Yb too weakly, by about 0.6 eV for each Yb atom beyond its usual error, and divalent YbCl₂ by 0.4, in our tests against measurement. It also puts Yb's filled 4f levels too high, which narrows the gap of a compound of divalent Yb or closes it."], "caution": "Some of these results are doubtful; see the notes after them.", "values": {"sites": {"Yb1": {"Vzz_1e21_V_per_m2": null}, "Yb2": {"Vzz_1e21_V_per_m2": null}, "Ir": {"Vzz_1e21_V_per_m2": 17.9, "asymmetry": 0.46, "Vzz_axis": "towards a neighbouring Ge", "isotope": "191Ir", "quadrupole_coupling_size_MHz": 354, "highest_NQR_line_MHz": 183}, "Ge1": {"Vzz_1e21_V_per_m2": -10.8, "asymmetry": 0.9, "isotope": "73Ge", "quadrupole_coupling_size_MHz": 51.2, "highest_NQR_line_MHz": 7.94}, "Ge2": {"Vzz_1e21_V_per_m2": 8.48, "asymmetry": 0.16, "isotope": "73Ge", "quadrupole_coupling_size_MHz": 40.2, "highest_NQR_line_MHz": 6.69}}}, "structure": {"cell": {"a": 10.535, "b": 4.249, "c": 10.331, "beta": 117.07}, "sites": [["Yb", "4i", 0.0051, 0, 0.3294], ["Yb", "4i", 0.1877, 0, 0.1129], ["Ir", "4i", 0.2753, 0, 0.6598], ["Ge", "4i", 0.346, 0, 0.4442], ["Ge", "4i", 0.4822, 0, 0.1161]], "relaxed_in": "r²SCAN", "starting_structure": "a measured one from the Crystallography Open Database"}, "ground_state": {"method": "r²SCAN", "program": "dft", "energy_above_hull_meV_per_atom": 0, "magnetic_order": "ferromagnetic", "kind_of_order_is_decided_in_this_method": false}, "notes_on_the_results": {"notes": ["In 10²¹ V/m², Vzz comes out as −8.07 (asymmetry 0.56) at Yb1 and −4.13 (asymmetry 0.59) at Yb2. That isn't given as a value, since the f shell may be partly filled, and this calculation can't be relied on for which of its orbitals are filled.", "By Löwdin's projections in the DFT code, Ir's d orbitals hold 8.08 electrons, and dxy + dx²−y² − (dxz + dyz)/2 − dz² is −0.07, with z along the axis of Vzz. These counts move charge from anions to cations, so they compare only between sites with like neighbours, and to about 0.03 electron. A positive imbalance makes Vzz more positive, but uneven p orbitals, which aren't counted, often outweigh it.", "The gradient at Ir is less sure than the known error says.", "At Ge1 and Ge2, a coarser mesh of k-points may change the gradient by up to a quarter, or by 0.04 × 10²¹ V/m² where it is small.", "Where the asymmetry is near 1, Vzz's sign and axis say little.", "The remaining notes are on the crystal's structure and ground state.", "Its volume ends 5% larger than in the measured structure from which it began, which is beyond the usual error.", "The magnetic order is undecided, since the lowest states are too close to rank with confidence. DFT often gives a metal weak moments that the real one lacks, so this one's may not be real.", "Spin–orbit coupling takes the ground state's density of states at the Fermi level from 1.63 to 2.50 per eV per atom. So large a change may come from a sharp peak, and is then unreliable.", "Spin–orbit coupling takes the ground state's largest spin moment from 0.32 to 0.20 μB."]}, "run_times": {"this_property": ["r²SCAN single point with electric field gradients (10 atoms, 2,304 k-points, spin-polarised): 7.2 min on 16 vCPUs (Intel Xeon).", "r²SCAN single point with electric field gradients on a coarser k-mesh as a check (10 atoms, 960 k-points, spin-polarised): 7.8 min on 16 vCPUs (Intel Xeon).", "r²SCAN single point (10 atoms, 480 k-points, spin-polarised): 6.9 min on 32 vCPUs (AMD EPYC).", "Together these used 7.7 vCPU-hours."]}}